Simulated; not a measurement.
{"formula": "Ba4PuRu3O12", "space_group": "R-3m", "property": "relaxed structure and formation energy", "method": {"name": "r²SCAN", "program": "dft", "known_error": "On compounds of Pa to Cm in our tests, with or without rVV10, it missed over 50 measured formation enthalpies by 0.07 to 0.08 eV per atom and 147 volumes by 2.2% on average."}, "notes": ["A learned potential took the relaxation's first steps, and DFT finished it. No distortion of lower symmetry was looked for, except any that an order of spins or orbitals brings, so the crystal may be unstable against one.", "The values with spin–orbit coupling rest on a further run, with no atom moved and the spins started along c. All the others leave it out. With Pa to Cm we haven't tested the coupling's effect on the formation energy against measurement, and it can differ much between functionals and between programs.", "The hull is built from a list of measured and predicted phases of these elements, in the same method. Most of those were relaxed by a learned potential and then loosely by DFT, which in a few left the potential's cell as it was.", "In our tests the cohesive energies of 22 transition metals missed by 0.4 eV per atom on average, and a compound carries its elements' errors in proportion.", "In our tests the cohesive energies of Th to Cm missed by up to 1 eV per atom.", "The density takes Pu's mass number as 244.", "A label such as Ba1 counts that element's sites, in the structure's order.", "Our list of phases has no other structure of this formula, so none was compared.", "A partly filled 5f shell has several states in r²SCAN, and a calculation can end in one that is up to 0.1 eV per atom above the lowest, with another gap and another ranking of the magnetic orders.", "The moments on plutonium are the spins alone, without the orbital moment, which opposes the spin and is usually as large or larger. The real moments on plutonium, and their order, may be quite different, or they may vanish.", "Plutonium has no stable isotope, so this crystal is radioactive.", "Without a U, r²SCAN can turn an insulating oxide or halide with moments into a metal.", "The magnetic orders were compared without spin–orbit coupling, which is strong on Ru, and can change which is lowest.", "r²SCAN can give a metal moments that are too large, or that the real one lacks, and can choose the wrong order."], "caution": "Some of these results are doubtful; see the notes after them.", "structure": {"cell": {"a": 5.868, "c": 29.249}, "sites": [["Ba", "6c", 0, 0, 0.1314], ["Ba", "6c", 0, 0, 0.2825], ["Pu", "3a", 0, 0, 0], ["Ru", "3b", 0, 0, 0.5], ["Ru", "6c", 0, 0, 0.4142], ["O", "18h", 0.1558, 0.8442, 0.457], ["O", "18h", 0.1594, 0.8406, 0.6238]], "relaxed_in": "r²SCAN", "before_relaxation": {"source": "a guess, made by putting other elements into another crystal's structure, and relaxing or resizing it with learned potentials", "space_group": "R-3m", "cell": {"a": 5.86, "c": 29.057}, "sites": [["Ba", "6c", 0, 0, 0.132], ["Ba", "6c", 0, 0, 0.2818], ["Pu", "3a", 0, 0, 0], ["Ru", "3b", 0, 0, 0.5], ["Ru", "6c", 0, 0, 0.4139], ["O", "18h", 0.1572, 0.8428, 0.4576], ["O", "18h", 0.1606, 0.8394, 0.6241]]}}, "values": {"formation_energy_eV_per_atom": -2.382, "energy_above_hull_meV_per_atom": 0, "cohesive_energy_eV_per_atom": 5.6, "band_gap_eV": 0.0, "states_at_fermi_level_per_eV_per_atom": 0.18, "unenhanced_sommerfeld_coefficient_mJ_per_K2_per_mol_of_atoms": 0.42, "density_g_per_cm3": 7.36, "volume_Å3_per_atom": 14.54, "magnetic_order": "ferrimagnetic", "kind_of_order_is_decided_in_this_method": true, "net_moment_μB_per_formula_unit": 0.0, "formation_energy_with_spin_orbit_eV_per_atom": -2.395, "band_gap_with_spin_orbit_eV": 0.0, "states_at_fermi_level_with_spin_orbit_per_eV_per_atom": 0.19, "dimensions_of_bonding": 3, "is_polar": false, "nearest_neighbours_Å": {"Ru–O": 1.96, "Pu–O": 2.17, "Ba–O": 2.79}, "neighbours": {"Ba1 and Ba2": "12 O at 2.79 to 3.18 Å", "Pu": "6 O at 2.17 Å [PuO₆ octahedron]", "Ru1": "6 O at 2.02 Å and 2 Ru at 2.51 Å [RuO₆ octahedron, angles 85 to 95°]", "Ru2": "6 O (3 at 1.96 and 3 at 2.02 Å) and 1 Ru at 2.51 Å [RuO₆ octahedron]", "O1": "2 Ru at 2.02 Å (77° apart) and 4 Ba (1 at 2.79, 1 at 2.91 and 2 at 2.94 Å)", "O2": "1 Ru at 1.96 Å, 1 Pu at 2.17 Å and 4 Ba (2 at 2.94, 1 at 3.14 and 1 at 3.18 Å)"}, "shortest_distances_of_other_pairs_Å": {"Ba–Ru": 3.5, "Ba–Pu": 3.7, "Ba–Ba": 3.97}, "lowest_mixture_of_other_formulas": [{"formula": "Ba3PuRu2O9", "space_group": "P6_3/mmc", "share_of_atoms": 0.75, "formation_energy_eV_per_atom": -2.489, "structure_is_by_analogy": true}, {"formula": "BaRuO3", "space_group": "P6_3/mmc", "share_of_atoms": 0.25, "formation_energy_eV_per_atom": -2.047, "structure_is_from": "the Materials Project"}], "energy_above_that_mixture_meV_per_atom": -3}, "notes_on_the_results": {"notes": ["The states at the Fermi level are averaged over about 0.1 eV. Its bands overlap so little that this average may be what gives it most of them, so they and the Sommerfeld coefficient are only rough.", "Through its 12 O, Ba1 shares faces with 7 Ba, 1 Pu and 6 Ru, and corners with 9 Ba and 3 Ru. Through its 12 O, Ba2 shares faces with 7 Ba, 3 Pu and 4 Ru, and corners with 9 Ba and 3 Ru. Through its 6 O, Pu shares faces with 8 Ba, and corners with 6 Ru. Through its 6 O, Ru1 shares faces with 6 Ba and 2 Ru, and corners with 6 Ba. Through its 6 O, Ru2 shares faces with 7 Ba and 1 Ru, and corners with 3 Ba and 3 Pu.", "The formation energy is relative to bcc Ba, distorted δ-Pu (not its usual form, antiferromagnetic in r²SCAN, unlike the real metal), hcp Ru and O₂ molecules.", "The relaxed crystal is itself among the listed phases, one built by analogy with a form of Ba₄TbRu₃O₁₂.", "It has no gap, as the valence and conduction bands overlap, by at least 0.10 eV. r²SCAN puts the filled 5f levels of plutonium too high and the empty ones too low, which can close a gap, and then makes its magnetic order unreliable.", "With spin–orbit coupling it has no gap, as the valence and conduction bands, of both spins together, overlap by at least 0.09 eV. Without it there is none, as they overlap by at least 0.10 eV. The two overlaps come from different k-points, so a change in them needn't all be the coupling's."]}, "run_times": {"relaxation_and_ground_state": ["The learned potential PET-OMat, first guess at the structure, which DFT may not use (20 atoms): 12 s on 4 vCPUs (AMD EPYC).", "r²SCAN single point (20 atoms, 32 k-points, spin-polarised): 2.8 min on 4 vCPUs (Intel Xeon).", "r²SCAN single point, 14 runs (spin-polarised): from 21 s (20 atoms, 108 k-points, light settings) to 17 min (40 atoms, 196 k-points) on 16 vCPUs (Intel Xeon), summing to 36 min.", "r²SCAN relaxation, 2 runs (spin-polarised): 3.3 min (20 atoms, 196 k-points, 8 steps) and 4.0 min (40 atoms, 72 k-points, 2 steps) on 16 vCPUs.", "r²SCAN relaxation (40 atoms, 32 k-points, spin-polarised, 19 steps): 40 min on 32 vCPUs (Intel Xeon).", "r²SCAN relaxation, with its SCF unconverged (40 atoms, 32 k-points, spin-polarised): 3.6 min on 16 vCPUs (Intel Xeon).", "r²SCAN single point with band energies, 3 runs (20 atoms, 392 k-points, spin-polarised): from 74 s (bands at 22 k-points) to 2.1 min (bands at 98 k-points) on 16 vCPUs (Intel Xeon), summing to 5.0 min.", "r²SCAN single point with density of states (20 atoms, 64 k-points, 512-point k-mesh for the density of states, spin-polarised): 38 s on 16 vCPUs (Intel Xeon).", "r²SCAN+SOC single point with density of states (20 atoms, 64 k-points, 512-point k-mesh for the density of states): 5.6 min on 16 vCPUs (AMD EPYC).", "r²SCAN+SOC single point with band energies (20 atoms, 64 k-points, bands at 17 k-points): 4.9 min on 16 vCPUs (AMD EPYC).", "Together these used 38 vCPU-hours."]}}